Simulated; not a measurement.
{"step": "CH3C(O)NCH* + O* → CH3C(O)NC* + OH*", "face": "Co(0001)", "about": "Part of a network of reactions for the thermal atomic layer deposition of Co on itself. The slab was cut from the crystal at rev-vdW-DF2's lattice (a = 2.478, c = 4.003 Å), and is 6.0 Å thick, with its lowest 50% of atoms held. It's a magnet in rev-vdW-DF2, with up to 1.7 μB on an atom, and the learned potentials that proposed its structures take no spin. In rev-vdW-DF2's tests of this slab with Cl, CO and an adatom, a finer k-mesh than the energies' moved an energy of adsorption by up to 0.02 eV (1.2%), a wider cell (where the site was the same) by 0.01 eV (0.7%), and more held layers by 0.02 eV (0.9%), where the percentages are of those energies' mean size. r²SCAN+rVV10 makes the clean slab a stronger magnet than rev-vdW-DF2 does (1.80 μB an atom against 1.67), and can stand apart on it: counted from CH₄ and H₂, it puts a C atom 0.67 eV higher, against at most 0.13 on the pure metals without spin.", "method": "Plane-wave PAW DFT in our DFT code. rev-vdW-DF2 made the structures and vibrations, from starts that learned potentials proposed, and r²SCAN+rVV10, optB88-vdW and RPBE are single points on those structures. optB88-vdW is close kin to rev-vdW-DF2, so their agreement shows little, and RPBE has no dispersion, so it binds large fragments too weakly. A star marks what is adsorbed. Each fragment is alone in its cell on a clean face, where a film that grows is crowded and rough. Energies are electronic, with no zero-point energy unless they say so. The slab is Co64, with its lowest 32 atoms held, in a cell of 0.85 nm² by 25 Å, with a dipole correction. Its k-mesh is 2×2 shifted for structures and 3×3 shifted for energies, which are extrapolated from a Gaussian smearing of 0.2 eV. Each energy had a search for lower electronic states. rev-vdW-DF2's also tested for a magnet, and the other methods have spin only where it found one. Wavenumbers are with the slab held still, so by the reduced mass the stretch of a bond to one of its atoms is too low, by up to about half where that atom is much the lighter. Reactants and products are each at their lowest found, and apart, from runs that aren't among those timed here. Atoms count as bonded within 1.22 times the sum of their covalent radii plus 0.1 Å, and hollows of different stacking aren't told apart.", "search": "The learned potential PET-MAD began 18 scans and 40 guesses with the bonds half made, and refined the lowest, which it also tried at 24 other places. Another learned potential climbed from 32 copies of the lowest tops. DFT tried 2 of the lowest paths, and a lower one may exist. Moves between sites and conformers are taken to be faster than the step. One calculator jumped between all these structures, which is the likely cause of any warning on its trajectory's energy.", "known_errors": ["Against 15 barriers of small molecules on Ru, Rh, Ir and NiAl, derived from measurements (three are those of functionals that match molecular beams, one of them RPBE), the mean absolute error was 0.41 eV (46% of the mean size) in rev-vdW-DF2, 0.50 (55%) in r²SCAN+rVV10, 0.35 (39%) in optB88-vdW and 0.16 (18%) in RPBE. On average rev-vdW-DF2 put the 7 from the gas 0.56 eV (77%) too low, the 5 splittings on the surface 0.29 eV (31%) too low and the 3 recombinations 0.28 eV (22%) too high. In rev-vdW-DF2, 29 differences between them of over 0.2 eV (0.87 on average) were 58% off, and 86% had the right sign. So rev-vdW-DF2 missed our pass mark (0.2 eV and 25%, with differences under 50% off and 85% right in sign). RPBE met it. Trends between faces are barely tested. No measured case had a halogen, a precursor or a large ligand, or was on Mo or a silicide.", "A random 162 steps were searched again on PET-MAD alone, about three times as hard and from another seed. In rev-vdW-DF2 its top was over 0.1 eV lower (about 14% of a typical barrier) in 24, and that much higher in 11. Only 10 of the lower ones were converged saddles that lead to the products, and those were at most 0.5 eV lower.", "As a test of the program alone, VASP made r²SCAN+rVV10 single points on the same structures for 1099 steps of smaller fragments without spin. Its barriers differed from our DFT code's by a mean 0.004 eV (0.6% of their mean size), and by at most 0.03."], "outcome": "The top is a saddle that was converged on DFT's forces, with a negative curvature along its mode. DFT relaxations from its two sides gave the structures before and after it. Those could stop at 0.05 eV/Å, so either may be a shelf and no true minimum.", "reaction_energy_eV": {"rev-vdW-DF2": 0.03, "r²SCAN+rVV10": -0.01, "optB88-vdW": 0.0, "RPBE": -0.2, "range": "0.23 eV, of values near zero (0.04 eV without RPBE)", "signs": "too near zero to tell"}, "in_rev-vdW-DF2": {"apart": {"CH3C(O)NCH*": "C to 2 Co; N to 2 Co; O to 1 Co", "O*": "O to 3 Co", "CH3C(O)NC*": "C to 3 Co; O to 1 Co", "OH*": "O to 3 Co"}, "along_the_path": {"before": {"eV_against_the_top_on_the_structures_mesh": -1.36, "parting_C1–H2_Å": 1.1, "forming_H2–O10_Å": 2.69, "bonded": "C to 2 Co; N to 2 Co; O to 1 Co; O to 3 Co"}, "top": {"eV_against_the_top_on_the_structures_mesh": 0.0, "parting_C1–H2_Å": 1.44, "forming_H2–O10_Å": 1.27, "bonded": "C to 3 Co; N to 2 Co; O to 1 Co; O to 3 Co"}, "after": {"eV_against_the_top_on_the_structures_mesh": -0.71, "parting_C1–H2_Å": 3.28, "forming_H2–O10_Å": 0.97, "bonded": "C to 3 Co; N to 2 Co; O to 1 Co; O to 3 Co"}}, "at_the_top": {"bonds_to_the_slab_Å": {"C1–Co(s)": [1.86, 2.06, 2.15], "N3–Co(s)": [1.94, 2.15], "O9–Co(s)": [2.11], "O10–Co(s)": [1.9, 1.98, 2.03]}, "own_bonds_Å": {"C1–N3": 1.37, "N3–C4": 1.38, "C4–C5": 1.49, "C4–O9": 1.25}, "bader_charge_e": -1.55, "bader_charges_e": {"C1": -0.08, "N3": -1.21, "C4": 1.27, "C5": 0.03, "O9": -1.11, "O10": -1.03}, "work_function_eV": {"clean": 5.21, "with_it": 4.33}, "d_band_centre_of_the_bonded_atoms_when_clean_eV": -1.39, "moment_of_the_cell_μB": {"clean": 106.89, "with_it": 105.53}, "largest_move_of_a_slab_atom_Å": 0.17, "wavenumbers_cm-1": "1644i 57 95 122 135 181 207 264 306 333 392 448 497 535 552 663 800 947 966 1005 1161 1272 1345 1362 1405 1419 1521 2949 3005 3072"}}, "run_times": ["a search for a fragment's poses with the learned potential PET-MAD (73 atoms): 682 s on 16 vCPUs (AMD EPYC).", "a search for a step's saddles with the learned potential PET-MAD (74 atoms): 2,027 s on 16 vCPUs (AMD EPYC).", "rev-vdW-DF2 search for a saddle and its ends in our DFT code, with the learned potential PET-MAD choosing the steps, 2 runs (74 atoms): 998 to 7,615 s each on 16 vCPUs (AMD EPYC, Intel Xeon).", "rev-vdW-DF2 relaxation of a slab in our DFT code (64 atoms): 82 s on 16 vCPUs (Intel Xeon).", "rev-vdW-DF2 single point on a slab in our DFT code, with a search for lower electronic states, 3 runs (64 to 74 atoms): 125 to 431 s each on 16 vCPUs (AMD EPYC, Intel Xeon).", "r²SCAN+rVV10 single point on a slab in our DFT code, with a search for lower electronic states, 2 runs (64 to 74 atoms): 301 to 727 s each on 16 vCPUs (AMD EPYC, Intel Xeon).", "optB88-vdW single point on a slab in our DFT code, with a search for lower electronic states, 2 runs (64 to 74 atoms): 136 to 211 s each on 16 vCPUs (AMD EPYC).", "RPBE single point on a slab in our DFT code, with a search for lower electronic states, 2 runs (64 to 74 atoms): 103 to 153 s each on 16 vCPUs (AMD EPYC).", "searches for saddles and their ends with a learned potential, and not DFT (74 atoms): 13 s on one shared H100.", "rev-vdW-DF2 force constants of an adsorbate by finite differences in our DFT code, 2 runs (74 atoms): 778 to 2,250 s each on 16 vCPUs (AMD EPYC, Intel Xeon)."]}